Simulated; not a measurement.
{"material": "amorphous In₄₅Ga₂₈Ge₂₇ oxide", "nominal_atomic_percent": {"Ga": 10.63, "Ge": 10.25, "In": 17.08, "O": 62.05}, "how_its_cells_were_made": "The learned potential PET-MAD-S 1.6 cooled 6 melts of about 101 atoms (starting temperature 3500 to 3900 K) at 77 to 85 K/ps, with its pressure corrected to DFT's, to 45% of their starting temperature, and then to 300 K in a few ps. VASP, in r²SCAN+rVV10 without spin, then relaxed each glass's atoms and volume at 0 K. Springs kept the hot anions from pairing. So fast a quench leaves more disorder than a real glass has, and the composition may really crystallise or unmix.", "cells": 6, "density": {"method": "The volume that VASP's r²SCAN+rVV10 gave after the learned potential's quench.", "known_error": "It was 4% from the measured density (root mean square) in 45 oxide glasses and dense films.", "g_per_cm3": 5.76}, "thermal_conductivity": {"method": "Calculated by the harmonic theory of Allen and Feldman, in r²SCAN+rVV10 without spin, by our plane-wave PAW DFT code. That relaxed each cell's atoms again at its volume, to 0.003 eV/Å, and found its force constants by perturbation theory, at 500 eV and Γ. They were interpolated to 4×4×4 wavevectors, with the long-ranged forces of the Born charges. A mode's diffusivity sums its couplings to the others by the heat flux, and we gave that sum's delta function a Gaussian's standard deviation of 1 to 1.1 meV, which is four spacings of the lower half of the modes. The modes have Bose–Einstein statistics, and the structure is frozen at every temperature. Anharmonicity, the long free paths of sound waves, any electrons' heat and a film's interfaces are left out.", "known_error": "It usually reads low, and it failed its check on films. For about 55 bulk oxide glasses at room temperature, it gave a median 0.8 of the measured value, and 0.65 to 1.1 for eight in ten. About a quarter of those were measured as diffusivities, which we multiplied by our own heat capacities. For 19 oxide and nitride films the median was 0.8 too, but that range was 0.5 to 1.6, and it predicted the changes between one laboratory's films no better than assuming none. In–Zn and In–Ga–Zn oxides read 0.45 to 0.75, and no oxide of Hf or Zr could be checked. Other temperatures are nearly unchecked, and the cold values can be much lower still, as Si₃N₄'s was at 100 K.", "numerical_tests": "In tests on three to fourteen oxide cells each, other k-points, a higher cutoff or HSE06 moved the value at 300 K by under 2%. Twice the atoms moved Al₂O₃'s by 2%, and SiO₂'s by −1 ± 8%. VASP's force constants, with our own sum, agreed within 3% in two cells.", "at_300_k_w_per_m_k": 0.734, "its_standard_error_over_the_cells": 0.02, "by_cell_at_300_k_w_per_m_k": {"1": 0.693, "2": 0.706, "3": 0.719, "4": 0.687, "5": 0.85, "6": 0.751}, "thermal_diffusivity_at_300_k_mm2_per_s": 0.302, "by_temperature_w_per_m_k": {"100 K": 0.419, "150 K": 0.547, "200 K": 0.633, "250 K": 0.693, "300 K": 0.734, "400 K": 0.786, "500 K": 0.815, "600 K": 0.832}}, "minimum_thermal_conductivity": {"method": "Cahill and Pohl's formula, for comparison, with the speeds of sound from Voigt's averages of VASP's r²SCAN+rVV10 elastic constants. For those a learned potential proposed how the ions follow a strain.", "known_error": "For about 75 oxides and nitrides, the value at 300 K was a median 1.0 times the measured one, and 0.7 to 1.6 for eight in ten. Such cells' Young's moduli average about a fifth under the measured ones, so the speeds are probably a tenth low.", "longitudinal_and_transverse_speeds_km_per_s": [4.96, 2.58], "at_300_k_w_per_m_k": 0.92, "at_high_temperature_w_per_m_k": 1.0}, "thermodynamics": {"method": "Our harmonic sums over the same r²SCAN+rVV10 modes of our DFT code, at constant volume.", "known_error": "They weren't checked against measurements. They leave out anharmonicity, expansion, the glass transition and the configurational entropy.", "heat_capacity_j_per_g_k": {"100 K": 0.183, "150 K": 0.268, "200 K": 0.334, "250 K": 0.384, "300 K": 0.422, "400 K": 0.471, "500 K": 0.499, "600 K": 0.516}, "vibrational_entropy_at_300_k_j_per_k_and_mole_of_atoms": 20.3, "zero_point_energy_mev_per_atom": 69.1}, "vibrations": {"method": "Our sums over the same harmonic r²SCAN+rVV10 modes and Allen–Feldman diffusivities of our DFT code, with the cells pooled. A participation ratio is 1 where all atoms share a mode's energy equally.", "known_error": "They weren't checked against measurements. In four cells of various glasses, VASP's wavenumbers agreed within about 5 cm⁻¹ (root mean square). So small a cell describes the lowest band poorly, and overstates a localised mode's participation ratio.", "columns": ["per cent of the modes", "their mean diffusivity in mm²/s", "per cent of the conductivity at 300 K", "their mean participation ratio at Γ", "per cent of the infrared intensity at Γ, by the Born charges of every cell"], "by_wavenumber_per_cm": {"0 to 50": [1.8, 0.836, 6.4, 0.2, 0.2], "50 to 100": [8.1, 0.5, 17.8, 0.28, 1.1], "100 to 150": [10.4, 0.41, 18.4, 0.33, 2.0], "150 to 200": [9.5, 0.356, 14.1, 0.39, 3.4], "200 to 250": [8.8, 0.302, 10.6, 0.4, 5.1], "250 to 300": [8.1, 0.247, 7.7, 0.39, 6.5], "300 to 350": [6.8, 0.203, 5.0, 0.35, 6.5], "350 to 400": [5.6, 0.192, 3.7, 0.27, 7.8], "400 to 450": [5.0, 0.194, 3.1, 0.23, 9.1], "450 to 500": [5.6, 0.206, 3.4, 0.24, 10.9], "500 to 550": [5.3, 0.197, 2.8, 0.23, 10.5], "550 to 600": [4.9, 0.187, 2.2, 0.19, 7.9], "600 to 650": [4.1, 0.174, 1.6, 0.16, 7.0], "650 to 700": [4.0, 0.159, 1.3, 0.14, 6.8], "700 to 750": [4.1, 0.136, 1.0, 0.13, 5.7], "750 to 800": [3.5, 0.105, 0.6, 0.1, 4.0], "800 to 850": [2.7, 0.099, 0.4, 0.07, 3.7], "850 to 900": [1.2, 0.028, 0.0, 0.03, 1.2], "900 to 950": [0.2, 0.018, 0.0, 0.03, 0.4], "950 to 1000": [0.1, 0.014, 0.0, 0.01, 0.2]}}, "dielectric_response": {"method": "Perturbation theory in r²SCAN+rVV10 by our DFT code, on a shifted 2×2×2 mesh, with the ions' part from the harmonic modes at Γ. One soft mode can dominate that part in a cell, so these are medians over every cell.", "known_error": "These weren't themselves checked against measurements. In 356 oxide cells both constants were a median 2% above those of a method in VASP, whose static constant erred by about 25% against measured oxides. That one was 1.6 to 1.8 times too high for five of nine films with much La or Zr, and only 0.4 to 0.6 of the four highest measured constants, those of Nb₂O₅, SrTa₂O₆, LaLuO₃ and a bismuth borate.", "electronic_dielectric_constant": 3.77, "static_dielectric_constant": 12.1, "mean_born_charges_e": {"Ga": 2.97, "Ge": 3.52, "In": 3.28, "O": -1.98}}, "run_times": ["r²SCAN+rVV10 relaxation, perturbation theory with a field and Allen–Feldman sums in our DFT code, 6 runs (100 to 103 atoms): 614 to 776 s each on 16 vCPUs (AMD EPYC)."]}